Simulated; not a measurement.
{"formula": "Sr2Ag", "space_group": "Pnma", "property": "electric field gradients and quadrupole couplings", "method": {"name": "r²SCAN", "program": "dft", "known_error": "In our tests on 74 crystals, 83 quadrupole couplings of various elements lay typically 10% from the measured ones, and within 25% four times in five, though small ones can be far off."}, "notes": ["The gradients are for atoms at rest. Vzz is the tensor's principal value of largest size. A coupling is the size of eQVzz/h, for the isotope's tabulated quadrupole moment Q (Stone, IAEA, INDC(NDS)-0833, 2021). A site's number counts its element's sites in the structure's order."], "caution": "Some of these results are doubtful; see the notes after them.", "values": {"sites": {"Sr1": {"Vzz_1e21_V_per_m2": 2.58, "asymmetry": 0.01, "Vzz_axis": "at 76° to its shortest bond (to Ag)", "isotope": "87Sr", "quadrupole_coupling_size_MHz": 19.0, "highest_NQR_line_MHz": 3.17}, "Sr2": {"Vzz_1e21_V_per_m2": 3.0, "asymmetry": 0.43, "Vzz_axis": "at 80° to its shortest bond (to Ag)", "isotope": "87Sr", "quadrupole_coupling_size_MHz": 22.1, "highest_NQR_line_MHz": 3.63}, "Ag": {"Vzz_1e21_V_per_m2": 2.33, "asymmetry": 0.87}}}, "structure": {"cell": {"a": 9.047, "b": 4.427, "c": 11.51}, "sites": [["Sr", "4c", 0.0099, 0.25, 0.1882], ["Sr", "4c", 0.3272, 0.25, 0.9545], ["Ag", "4c", 0.1993, 0.25, 0.6671]], "relaxed_in": "r²SCAN", "starting_structure": "a calculated one from the Alexandria database"}, "ground_state": {"method": "r²SCAN", "program": "dft", "energy_above_hull_meV_per_atom": 20, "magnetic_order": "none"}, "notes_on_the_results": {"notes": ["At Sr1, a coarser mesh of k-points changes the gradient by 5%.", "At Ag, a coarser mesh of k-points may change the gradient by up to a quarter, or by 0.04 × 10²¹ V/m² where it is small.", "Where the asymmetry is near 1, Vzz's sign and axis say little.", "The remaining notes are on the crystal's structure and ground state.", "Another structure of this formula, one from Alexandria in space group C2/m, lies 12 meV per atom below the crystal."]}, "run_times": {"this_property": ["r²SCAN single point with electric field gradients, 2 runs (12 atoms): 24 s (400 k-points) and 27 s (192 k-points) on 16 vCPUs (Intel Xeon)."]}}